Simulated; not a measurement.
{"formula": "C10H12Cl6FeO8Ru2", "space_group": "P2_1/c", "property": "magnetic ordering temperature, exchange couplings and magnons", "method": {"name": "r²SCAN+U+rVV10 (U = 2.5 eV on Fe) fit to collinear orders' energies, with a classical Monte Carlo", "program": "The DFT code and UppASD 6.0.2", "known_error": "On oxides and fluorides with a U it was mostly too low, and came within a quarter of the measured ordering temperature for 7 of 9 in our first test but only 1 of 11 in a second, where it gave 0.1 to 2 times the measured one, and it was far too high for a ferromagnetic iodide."}, "notes": ["These values belong to the calculated collinear order, which may well not be the real one, and another order would have others.", "The couplings are from the energies of collinear orders, with the relaxed crystal held. 9 runs were made, in cells of up to 156 atoms. The k-meshes have 8 to 12 points.", "The remaining notes are on the crystal's structure and ground state.", "In our tests on oxides, the gap in r²SCAN with a U missed measured ones by 0.5 eV on average, and was about as often too wide as too narrow.", "r²SCAN+U+rVV10 can choose the wrong magnetic order, or give one to a crystal that really has none."], "caution": "The crystal's structure or ground state is in some doubt; see the notes after the results.", "values": {"curie_temperature_K": null}, "structure": {"cell": {"a": 9.032, "b": 10.912, "c": 10.844, "beta": 95.21}, "sites": [["Fe", "2a", 0, 0, 0], ["Ru", "4e", 0.3288, 0.1114, 0.1943], ["H", "4e", 0.04, 0.1907, 0.4959], ["H", "4e", 0.0699, 0.7242, 0.8802], ["H", "4e", 0.1525, 0.5329, 0.9929], ["H", "4e", 0.2015, 0.6607, 0.5788], ["H", "4e", 0.1879, 0.6172, 0.1315], ["H", "4e", 0.2943, 0.6447, 0.0033], ["C", "4e", 0.0711, 0.7156, 0.9806], ["C", "4e", 0.1841, 0.6227, 0.0308], ["C", "4e", 0.2733, 0.2218, 0.6913], ["C", "4e", 0.3858, 0.1163, 0.3652], ["C", "4e", 0.4748, 0.6441, 0.3435], ["O", "4e", 0.1016, 0.6652, 0.5352], ["O", "4e", 0.2367, 0.1222, 0.6863], ["O", "4e", 0.3563, 0.6597, 0.3669], ["O", "4e", 0.4211, 0.1195, 0.4687], ["Cl", "4e", 0.0732, 0.0548, 0.227], ["Cl", "4e", 0.2455, 0.1004, 0.9749], ["Cl", "4e", 0.3936, 0.6051, 0.69]], "relaxed_in": "r²SCAN+U+rVV10 (U = 2.5 eV on Fe)", "starting_structure": "a measured one from the Crystallography Open Database"}, "ground_state": {"method": "r²SCAN+U+rVV10", "program": "dft", "energy_above_hull_meV_per_atom": 113, "magnetic_order": "ferromagnetic", "kind_of_order_is_decided_in_this_method": false}, "notes_on_the_results": {"notes": ["They are fitted to E = −Σ J e·e over pairs of unit vectors, so a positive J favours parallel spins. There are 2 couplings, out to 9.0 Å, which take in those of longer bonds. The fit misses the energies by 0.00 meV per spin, where those energies span 0.01 meV per spin. The spins are Fe 4.0 μB, by the orders' net moments.", "No coupling reaches 0.01 meV, so its spins are as good as free, and there are no values.", "The remaining notes are on the crystal's structure and ground state.", "The magnetic order is undecided, since the lowest states are too close to rank with confidence. The spins lie 7.7 Å or more apart and hardly couple, so they would be paramagnetic at all but the lowest temperatures."]}, "run_times": {"this_property": ["r²SCAN+U+rVV10 single point, 9 runs (spin-polarised): from 28 s (78 atoms, 12 k-points) to 3.4 min (156 atoms, 8 k-points) on 16 vCPUs (Intel Xeon), summing to 15 min."]}}